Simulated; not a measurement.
{"formula": "Pd9AuTe2", "space_group": "P4/mmm", "property": "optical response and colour of a metal", "method": {"name": "r²SCAN", "program": "dft", "known_error": "In our tests on 21 metals, its reflectance near 633 nm missed the measured one by 4 percentage points in the median, but by 19 to 28 in copper, TiN and AuAl₂, and in an earlier test by 38 in VN."}, "notes": ["The spectrum is that of independent particles, without local fields or spin–orbit coupling. The free electrons' damping isn't calculated, but taken as 0.1 eV. The transitions between bands are smeared by 0.1 eV, and their lifetimes, which would smooth peaks and dips, are left out.", "A reflectance is a flat surface's at normal incidence, and the colour is that of its mirror reflection in daylight. They and ε are means over polarisations. The film is free-standing and has that mean ε, and the sunlight is AM1.5G. The sphere is far smaller than the wavelength, and a value for a range is a mean over photon energy.", "The lowest plasmon is taken as the first energy at which ε₁ rises through zero with an ε₂ under 2, or under 5 if that zero is sharp."], "values": {"unscreened_plasma_energy_of_free_electrons_eV": 2.6, "least_unscreened_plasma_energy_over_polarisations_eV": 1.99, "polarisation_of_plasmon_and_onset": "across c", "lowest_plasmon_eV": null, "interband_onset_eV": null, "reflectance_percent": {"450 nm": 61, "550 nm": 63, "633 nm": 68, "650 nm": 68}, "permittivity_at_633_nm": {"ε1": -13, "ε2": 28}, "interband_ε2": {"0.5 eV": 62, "0.75 eV": 62, "1 eV": 60, "1.25 eV": 52, "1.5 eV": 37, "2 eV": 26, "3 eV": 11, "5 eV": 5.2}, "plasmonic_quality_−ε1/ε2_at_633_nm": 0.45, "colour_CIELAB": {"L*": 84, "a*": 1, "b*": 3, "C*": 3}, "sunlight_absorbed_by_an_opaque_piece_percent": 35, "daylight_through_a_10_nm_film_percent": 19, "width_of_hyperbolic_range_eV": 0.0, "absorption_of_a_small_sphere_in_water_um2_per_um3": {"400 to 700 nm": 15, "700 to 1350 nm": 3.3}, "mean_interband_ε2_from_800_to_2500_nm": 56}, "structure": {"cell": {"a": 4.042, "c": 11.963}, "sites": [["Pd", "1a", 0, 0, 0], ["Pd", "2e", 0, 0.5, 0.5], ["Pd", "2g", 0, 0, 0.3386], ["Pd", "4i", 0, 0.5, 0.1647], ["Au", "1c", 0.5, 0.5, 0], ["Te", "2h", 0.5, 0.5, 0.3189]], "relaxed_in": "r²SCAN", "starting_structure": "a calculated one from the Alexandria database"}, "ground_state": {"method": "r²SCAN", "program": "dft", "energy_above_hull_meV_per_atom": 45, "magnetic_order": "none"}, "notes_on_the_results": {"notes": ["The free electrons' plasma energy is 2.60 eV (2.9 across c and 2.0 along c). The plasmon is given for light polarised across c, where the crystal conducts best. That polarisation's ε₁ first rises through zero at 0.43 eV, but with an ε₂ of 70 that is too damped to count as a plasmon. That polarisation has no plasmon up to 24 eV.", "For light polarised across c, the ε₂ of the transitions between bands is already over 1 at 0.3 eV, the lowest energy that is looked at, so no onset is given.", "At 633 nm, depending on the polarisation, it reflects 69% across c and 65% along c, a contrast of 4 points.", "The absorption of a small sphere of it in water has no strong, clear peak between 0.5 and 5 eV, but rises to 86 μm² per μm³ by 5 eV. The sphere's plasmon needs ε₁ near −3.5 and a small ε₂.", "From 5.56 eV to 6.41 eV, ε₁ is negative for one polarisation and positive for another, and that is the widest of several such stretches. But to count as hyperbolic it has to be larger in size than ε₂ in both, and no such range is 0.05 eV wide. Within that stretch it comes nearest at 6.10 eV, where ε is 0.43 + 4.5i across c and −0.41 + 4.4i along c."]}, "run_times": {"this_property": ["r²SCAN single point with independent-particle optics (12 atoms, 324 k-points, 162-point k-mesh for the optics, 213 bands, k·p interpolation between the k-points): 3.6 min on 4 vCPUs (Intel Xeon)."]}}